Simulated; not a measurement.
{"formula": "Ba5P2O2", "space_group": "Fmmm", "property": "lattice thermal conductivity", "of": {"temperature_K": 600}, "method": {"name": "the phonons' Boltzmann equation by relaxation times, with three-phonon and isotope scattering, and wave-like tunnelling between branches, on forces from r²SCAN+rVV10", "program": "The DFT code and phono3py 4.13, with our own scripts for the force constants", "known_error": "In our tests near 300 K, some in PBEsol, crystals that were too anharmonic for this method or had imaginary modes came out at 0.3 to 4 times the measured value."}, "notes": ["The crystal is taken as perfectly ordered, and any mixing of its elements on one kind of site, as in a solid solution, would usually lower the conductivity, and greatly if their masses differ widely.", "An element's sites are numbered in the order in which the structure lists them.", "Wavevectors q are in the reciprocal axes of the conventional cell."], "caution": "Some of these results are doubtful; see the notes after them.", "structure": {"cell": {"a": 10.27, "b": 10.422, "c": 20.815}, "sites": [["Ba", "8f", 0.25, 0.25, 0.25], ["Ba", "8h", 0, 0.1746, 0], ["Ba", "8i", 0, 0, 0.2335], ["Ba", "16n", 0.2157, 0, 0.3905], ["P", "16m", 0, 0.2288, 0.3559], ["O", "8d", 0.25, 0, 0.25], ["O", "8g", 0.1763, 0, 0]], "relaxed_in": "r²SCAN+rVV10", "starting_structure": "a calculated one from the Alexandria database"}, "values": {"conductivity_W_per_m_K": null}, "ground_state": {"method": "r²SCAN+rVV10", "program": "dft", "energy_above_hull_meV_per_atom": 30, "magnetic_order": "none"}, "notes_on_the_results": {"notes": ["The conductivity isn't settled, since the fitted force constants give imaginary phonons, among them a long sound wave of 3i cm⁻¹ at q = (2/7, 0, 0) (in the Brillouin zone of Fmmm), moving the atoms mostly along b, with 89% of its kinetic energy on Ba (46% on Ba4 and 17% on Ba2), which may be the fit's error or a real instability.", "With the imaginary modes simply left out, phono3py gives 0.52 W/(m K) at 600 K, as a mean over directions, with principal values from 0.46 to 0.57. That is by relaxation times and tunnelling, and without four-phonon scattering. It may be far off, and counts as no value. In our test in DFT, five real crystals with modes of up to 110i cm⁻¹ came out at 0.3 to 1.9 times their measured conductivities.", "A separate calculation of its harmonic spectrum, by frozen waves, found no imaginary mode at its own wavevectors.", "The remaining notes are on the crystal's structure and ground state.", "Another structure of this formula, one from Alexandria in space group Ima2, lies 10 meV per atom below the crystal.", "At its size, the gap in r²SCAN+rVV10 is typically 20 to 40% too narrow, by our tests, and can be under half the real one."]}, "run_times": {"this_property": ["Drawing of randomly displaced supercells: 1 s on 4 vCPUs (AMD EPYC).", "r²SCAN+rVV10 single point, 82 runs: from 9 s (54 atoms, 4 k-points) to 43 s (90 atoms, 8 k-points) on 16 vCPUs, summing to 30 min.", "r²SCAN DFPT permittivity and Born charges with their ground state (18 atoms, 45 k-points, further k-points of its own for the field's response): 56 s on 16 vCPUs (AMD EPYC).", "phono3py, harmonic phonons, after a fit of force constants to given forces (18 atoms, 420 q-points): 52 s on 16 vCPUs (AMD EPYC).", "phono3py, phonon Boltzmann transport by relaxation times with three-phonon scattering, after a fit of force constants to given forces (18 atoms, 420 q-points): 3.9 min on 16 vCPUs (AMD EPYC).", "Together these used 9.5 vCPU-hours."]}}